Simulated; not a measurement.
{"material": "amorphous Sb₃₆Ge₂₄Te₂₆S₁₄", "family": "infrared chalcogenide glasses", "design": {"base": "Sb", "second": "Te", "second_percent": 26, "third": "S", "third_percent": 14, "fourth": "Ge", "fourth_percent": 24}, "nominal_atomic_percent": {"Ge": 24.0, "S": 14.0, "Sb": 36.0, "Te": 26.0}, "method": "One cell of this glass, which learned potentials quenched from the melt and DFT then relaxed. One cell's values scatter about the glass's. The melts were cooled under a load, which was chosen to bring six trial glasses near their measured densities. So fast a quench leaves more disorder than a real glass has, and the composition may really crystallise or unmix. VASP then calculated the cells in r²SCAN+rVV10 at one k-point, without spin. A learned potential proposes how the ions follow a strain or a field, and directions in which it slides are pinned. That can leave one cell's modulus a fifth too high. The moduli are Voigt's averages, an upper bound. Neighbours are counted within 0.4 Å of the sum of their covalent radii but not across four-membered rings, and their means are over the atoms. The mean bond length averages each kind of bond's median. The formation energy is from the elements' crystals and molecules, with no correction. The electrons' responses are plain r²SCAN's. The spectrum is of independent electrons on a finer mesh, with the empty bands raised by HSE06's shift. Tauc's line is fitted where α is 100,000 to 400,000 per cm. The index is at 1550 nm, from that spectrum alone. The index leaves out the defects' absorption, below the Tauc gap or under 0.25 eV in r²SCAN. A nearly gapless cell's index can be a fifth from the others'.", "check_against_measurements": {"summary": "Against measurements on chalcogenide films and glasses, this method's mean error, and its root-mean-square error in a change, were: density 3% low and 4% (32 cases, and 1 with no value); Young's modulus 14% low and 20% (32 cases); index 7% high and 11% (18 cases); dielectric constant κ 4% high and 24% (8 cases, and 2 with no value); Tauc gap 22% low and 29% (27 cases). Over amorphous materials of all sorts, they were 1% high and 2% for 50 bond lengths, and 1% high and 13% for 53 coordination numbers. Between like materials the Tauc gap did no better than predicting no change. There were too few cases to judge dielectric constant κ. No formation energy or thermal conductivity was compared.", "properties": {"density": {"bar": "met", "least_change_taken_as_resolved": "10%"}, "Young's modulus": {"bar": "missed, with an error in a change of 20%, against a bar of 13% and 44% for predicting no change", "least_change_taken_as_resolved": "22%"}, "refractive index": {"bar": "missed, with an error in a change of 11%, against a bar of 3.5% and 22% for predicting no change", "least_change_taken_as_resolved": "13%"}, "mean bond length": {"bar": "missed, with an error in a change of 2.7% among films, against a bar of 2% and 22% for predicting no change", "least_change_taken_as_resolved": "4%"}, "mean coordination number": {"bar": "missed, with an error in a change of 13% (15% among films), against a bar of 10% and 69% for predicting no change", "least_change_taken_as_resolved": "17%"}}, "failed": {"Tauc gap, between like materials": "an error in a change of 29%, against a bar of 9% and 24% for predicting no change"}}, "atoms_in_the_cell": {"Ge": 24, "S": 14, "Sb": 36, "Te": 26}, "density_g_per_cm3": 5.431, "youngs_modulus_gpa": 29.801, "mean_coordination": 2.96, "mean_bond_length_angstrom": 2.698, "formation_energy_ev_per_atom": 0.007, "refractive_index": 4.867, "tauc_gap_ev": 0.515, "bulk_modulus_gpa": 22.543, "shear_modulus_gpa": 11.644, "hse06_gap_between_levels_at_gamma_ev": 0.261, "failures": ["It gave no response to a field. Its gap in r²SCAN is under 0.25 eV, which is too narrow for a finite field."], "structure_from_the_learned_potential": {"cubic_cell_side_angstrom": 14.382, "positions_angstrom": {"Ge": [[11.72, 3.843, 10.383], [0.778, 3.897, 9.205], [4.461, 6.53, 7.763], [4.421, 5.151, 2.094], [8.948, 1.581, 7.631], [8.181, 5.218, 7.745], [10.293, 0.429, 12.305], [4.688, 3.006, 8.038], [6.719, 13.5, 1.102], [8.047, 6.152, 12.852], [9.182, 8.483, 1.061], [8.354, 10.595, 0.176], [2.366, 5.913, 11.834], [10.163, 9.112, 3.225], [9.702, 2.649, 11.288], [10.163, 13.967, 8.367], [9.732, 3.115, 4.189], [3.556, 7.489, 1.867], [5.035, 8.038, 14.296], [6.039, 10.479, 3.346], [7.257, 7.088, 0.573], [9.483, 4.207, 13.285], [9.871, 12.528, 0.948], [4.501, 5.916, 13.064]], "S": [[8.504, 13.655, 2.427], [11.265, 11.038, 2.344], [13.107, 2.956, 8.848], [11.035, 1.405, 3.425], [13.777, 13.535, 3.851], [7.694, 0.651, 5.998], [4.069, 4.83, 9.297], [8.025, 10.254, 12.378], [13.525, 7.287, 2.326], [13.058, 4.913, 11.832], [11.534, 1.476, 13.83], [3.953, 4.138, 0.077], [0.433, 6.059, 8.567], [6.275, 5.083, 11.915]], "Sb": [[2.93, 14.216, 12.804], [11.166, 7.986, 13.739], [1.558, 0.079, 3.099], [13.024, 10.139, 0.744], [0.757, 4.159, 2.067], [12.234, 14.066, 0.966], [7.562, 2.791, 9.554], [2.7, 12.427, 9.194], [0.928, 9.864, 10.091], [6.084, 11.964, 6.957], [0.605, 10.698, 3.208], [7.714, 8.942, 7.014], [3.087, 3.442, 3.613], [9.197, 8.188, 11.497], [7.109, 2.363, 4.35], [11.16, 12.29, 11.669], [6.019, 2.454, 13.734], [5.785, 11.046, 0.756], [1.797, 9.818, 12.866], [12.602, 0.963, 5.267], [7.053, 5.282, 2.479], [2.203, 10.673, 5.672], [11.999, 7.214, 4.315], [1.273, 3.457, 11.805], [4.417, 9.219, 11.887], [13.503, 12.407, 13.353], [1.307, 7.886, 3.4], [8.293, 3.084, 1.014], [11.998, 7.826, 8.09], [6.333, 0.123, 10.281], [1.917, 5.114, 5.629], [2.321, 7.353, 9.568], [12.428, 14.02, 9.787], [1.177, 13.105, 6.811], [13.195, 11.824, 7.862], [11.884, 5.092, 14.107]], "Te": [[8.443, 10.712, 4.484], [3.87, 2.115, 11.323], [10.06, 9.894, 8.291], [0.578, 1.565, 0.886], [8.956, 6.86, 5.651], [6.755, 7.199, 9.152], [2.243, 12.252, 1.44], [4.633, 14.236, 7.913], [7.751, 14.297, 13.129], [1.995, 2.653, 7.174], [11.139, 12.92, 6.108], [5.777, 4.454, 5.952], [4.627, 12.409, 4.482], [13.884, 9.315, 6.017], [10.524, 5.216, 2.732], [10.634, 3.346, 6.633], [1.011, 7.209, 13.644], [4.876, 0.894, 1.459], [13.782, 4.214, 4.584], [1.007, 14.286, 10.719], [4.382, 10.069, 8.102], [8.245, 12.53, 9.456], [4.821, 12.166, 11.932], [10.303, 5.912, 9.588], [12.733, 8.948, 10.635], [5.014, 8.168, 4.039]]}}, "structure_relaxed_by_dft": {"cubic_cell_side_angstrom": 14.462, "positions_angstrom": {"Ge": [[11.772, 3.807, 10.474], [0.624, 4.017, 9.133], [4.485, 6.617, 7.91], [4.408, 5.184, 2.172], [8.937, 1.544, 7.634], [8.346, 5.28, 7.851], [10.359, 0.323, 12.354], [4.935, 3.073, 7.996], [6.764, 13.567, 1.066], [8.083, 6.104, 12.888], [9.188, 8.508, 1.043], [8.387, 10.609, 0.101], [2.288, 5.907, 11.979], [10.178, 9.124, 3.232], [9.738, 2.6, 11.37], [10.1, 13.97, 8.389], [9.745, 3.089, 4.047], [3.556, 7.547, 1.842], [5.025, 7.878, 14.274], [6.047, 10.55, 3.343], [7.276, 7.068, 0.52], [9.535, 4.165, 13.4], [9.95, 12.5, 0.879], [4.441, 5.74, 13.171]], "S": [[8.586, 13.692, 2.348], [11.307, 11.062, 2.305], [13.09, 2.931, 8.879], [11.165, 1.406, 3.379], [13.817, 13.617, 3.925], [7.672, 0.625, 5.987], [4.221, 4.795, 9.311], [8.129, 10.364, 12.366], [13.665, 7.404, 2.306], [13.109, 4.898, 11.931], [11.652, 1.371, 13.864], [3.899, 4.047, 0.211], [0.511, 6.066, 8.371], [6.268, 4.976, 12.031]], "Sb": [[2.702, 0.202, 12.937], [11.22, 7.957, 13.831], [1.522, 0.109, 3.163], [13.014, 10.149, 0.635], [0.723, 4.281, 2.251], [12.337, 14.009, 0.9], [7.581, 2.751, 9.583], [2.639, 12.577, 9.292], [1.166, 9.819, 10.071], [6.148, 12.204, 7.007], [0.579, 10.796, 3.276], [7.901, 9.089, 7.128], [3.064, 3.473, 3.718], [9.247, 8.215, 11.574], [6.995, 2.316, 4.357], [11.256, 12.258, 11.605], [5.947, 2.424, 13.933], [5.822, 11.104, 0.729], [2.124, 10.029, 12.85], [12.615, 0.95, 5.3], [7.077, 5.323, 2.501], [2.282, 10.755, 5.668], [12.191, 7.216, 4.268], [1.125, 3.497, 11.713], [4.714, 9.184, 11.861], [13.541, 12.382, 13.298], [1.361, 8.007, 3.449], [8.273, 3.084, 1.062], [12.223, 7.771, 8.14], [6.248, 0.175, 10.41], [1.926, 5.131, 5.906], [2.987, 7.583, 10.054], [12.443, 14.052, 9.74], [1.177, 13.184, 6.821], [13.266, 11.911, 7.817], [11.924, 5.012, 14.329]], "Te": [[8.468, 10.801, 4.463], [3.851, 2.277, 11.336], [10.297, 9.924, 8.402], [0.38, 1.708, 1.114], [9.109, 6.961, 5.771], [6.862, 7.293, 9.203], [2.027, 12.426, 1.355], [4.573, 14.421, 7.972], [7.757, 14.388, 13.167], [1.978, 2.639, 7.272], [11.15, 12.959, 6.089], [5.918, 4.497, 5.901], [4.539, 12.428, 4.506], [14.014, 9.207, 5.975], [10.552, 5.317, 2.672], [10.568, 3.329, 6.599], [1.035, 7.458, 13.69], [4.911, 0.847, 1.646], [13.823, 4.406, 4.779], [0.886, 0.06, 10.674], [4.58, 10.302, 8.284], [8.116, 12.588, 9.51], [4.4, 12.606, 12.228], [10.43, 5.95, 9.697], [13.129, 8.701, 10.673], [5.118, 8.203, 3.995]]}}, "run_times": ["melt and quench on a learned NEP in LAMMPS, and an anneal on PET-MAD-S 1.6, 6 runs (100 atoms): 1,140 to 1,250 s each on 4 vCPUs (AMD EPYC).", "r²SCAN+rVV10 relaxation in VASP, 6 runs (100 atoms): 440 to 1,188 s each on 16 vCPUs (AMD EPYC, Intel Xeon).", "r²SCAN response to a field in VASP, 3 runs (100 atoms): 2,547 to 3,935 s each on 16 vCPUs (Intel Xeon).", "r²SCAN+rVV10 force constants in VASP, 2 runs (100 atoms): 681 to 682 s each on 16 vCPUs (AMD EPYC).", "r²SCAN+rVV10 elastic constants in VASP, 6 runs (100 atoms): 782 to 1,989 s each on 16 vCPUs (AMD EPYC, Intel Xeon).", "HSE06 levels in VASP, 4 runs (100 atoms): 129 to 216 s each on 16 vCPUs (AMD EPYC, Intel Xeon).", "r²SCAN optical spectrum in VASP, 4 runs (100 atoms): 460 to 743 s each on 16 vCPUs (AMD EPYC, Intel Xeon).", "r²SCAN response to a field in VASP, with no result: 76 s on 16 vCPUs (Intel Xeon)."]}